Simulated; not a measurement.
{"formula": "TiIn", "space_group": "Pmma", "property": "relaxed structure and formation energy", "method": {"name": "r²SCAN", "program": "dft", "known_error": "On alloys and other crystals with few anions or none in our tests, it missed measured formation enthalpies by 0.05 eV per atom and volumes by 1.5% on average. Its competing phases and elements may have used any of our builds. Put on one zero, their energies agreed within 0.13 meV per atom in nine of ten, but about one magnetic run in fifty ended in another state."}, "notes": ["The hull is built from a list of measured and predicted phases of these elements, in the same method. Most of those were relaxed by a learned potential and then loosely by DFT, which in a few left the potential's cell as it was.", "In our tests the cohesive energies of 22 transition metals missed by 0.4 eV per atom on average, and a compound carries its elements' errors in proportion.", "The states at the Fermi level are averaged over about 0.1 eV.", "The formation energy is relative to ω-Ti (lower in r²SCAN than its usual form) and tetragonal In.", "r²SCAN can give a metal moments that are too large, or that the real one lacks, and can choose the wrong order."], "caution": "Some of these results are doubtful; see the notes after them.", "values": {"formation_energy_eV_per_atom": -0.221, "energy_above_hull_meV_per_atom": 42, "cohesive_energy_eV_per_atom": 3.76, "band_gap_eV": 0.0, "states_at_fermi_level_per_eV_per_atom": 0.49, "unenhanced_sommerfeld_coefficient_mJ_per_K2_per_mol_of_atoms": 1.16, "density_g_per_cm3": 6.94, "volume_Å3_per_atom": 19.47, "magnetic_order": "antiferromagnetic", "kind_of_order_is_decided_in_this_method": true, "net_moment_μB_per_formula_unit": 0.0, "dimensions_of_bonding": 3, "is_polar": false, "nearest_neighbours_Å": {"Ti–Ti": 2.87, "Ti–In": 2.95}, "neighbours": {"Ti": "4 Ti (2 at 2.87 and 2 at 3.03 Å) and 8 In (2 at 2.95, 4 at 3.03 and 2 at 3.14 Å) [anticuboctahedron]", "In": "8 Ti (2 at 2.95, 4 at 3.03 and 2 at 3.14 Å) and 4 In (2 at 2.99 and 2 at 3.03 Å) [anticuboctahedron]"}, "lowest_mixture_of_other_formulas": [{"formula": "Ti2In", "space_group": "I4/mmm", "share_of_atoms": 0.562, "formation_energy_eV_per_atom": -0.227, "structure_is_from": "OQMD"}, {"formula": "Ti2In5", "space_group": "P4/mbm", "share_of_atoms": 0.438, "formation_energy_eV_per_atom": -0.251, "structure_is_from": "the Materials Project"}], "energy_above_that_mixture_meV_per_atom": 17}, "structure": {"cell": {"a": 4.858, "b": 3.033, "c": 5.286}, "sites": [["Ti", "2e", 0.25, 0, 0.1449], ["In", "2f", 0.25, 0.5, 0.6656]], "relaxed_in": "r²SCAN", "before_relaxation": {"source": "a guess, made by putting other elements into a known structure and scaling its cell", "space_group": "Cmcm", "cell": {"a": 3.375, "b": 10.882, "c": 4.257}, "sites": [["Ti", "4c", 0, 0.1593, 0.25], ["In", "4c", 0, 0.4287, 0.25]]}}, "notes_on_the_results": {"notes": ["DFT reaches this structure both by itself and after a learned potential has taken the relaxation's first steps. No distortion of lower symmetry was looked for, except any that an order of spins or orbitals brings, so the crystal may be unstable against one.", "The crystal's relaxation began in space group Cmcm with 4 atoms in the primitive cell, and didn't keep that symmetry.", "The crystal lies 42 meV per atom above another structure of this formula, one from the Materials Project in space group P4/mmm. That structure has a formation energy of −0.263 eV per atom and 19.4 Å³ per atom, and is listed with 2 atoms in its primitive cell. On its own mesh of k-points, that structure's gap is zero in r²SCAN.", "Against the structure on which the magnetic orders were first compared, the lowest one's relaxation strains the crystal by up to 16.1% and shifts atoms by up to 0.54 Å."]}, "run_times": {"relaxation_and_ground_state": ["The learned potential PET-MAD, first guess at the structure, which DFT may not use (4 atoms): 11 s on 4 vCPUs (Intel Xeon).", "r²SCAN single point, 18 runs: from 5 s (4 atoms, 384 k-points, light settings) to 17 s (4 atoms, 384 k-points, spin-polarised, light settings) on 4 vCPUs (AMD EPYC), summing to 3.1 min.", "r²SCAN single point (8 atoms, 192 k-points, spin-polarised, light settings): 7 s on 16 vCPUs (AMD EPYC).", "r²SCAN relaxation, 18 runs: from 6 s (4 atoms, 480 k-points, spin-polarised, 2 steps) to 39 s (8 atoms, 240 k-points, spin-polarised, 7 steps) on 16 vCPUs, summing to 6.0 min.", "r²SCAN relaxation, 2 runs (4 atoms, 200 k-points): 5 s (2 steps) and 7 s (6 steps) on 4 vCPUs (AMD EPYC).", "r²SCAN single point with band energies (8 atoms, 560 k-points, bands at 364 k-points, spin-polarised): 19 s on 16 vCPUs (AMD EPYC).", "Together these used 1.9 vCPU-hours."]}}